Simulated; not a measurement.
{"formula": "Mg2InSbN4", "space_group": "Pmn2_1", "property": "point defect", "of": {"defect": "interstitial H"}, "method": {"name": "HSE06 supercell at one k-point, with the atoms held where r²SCAN left them after a search in PBEsol, and corrected for its size", "program": "VASP 6.6.1, with our DFT code for the band gap and the permittivities, and pydefect 0.10.1 for the correction", "known_error": "Hydrogen's levels were 0.09 eV from measured ones on average in eight semiconductors."}, "notes": ["Charges from +1 to −1 were calculated, in a supercell of 64 atoms whose images lie 10.6 Å apart. There, at one mean-value k-point, away from Γ, VASP relaxed eleven defect structures with PBEsol, and then, with r²SCAN, the best at each charge that the defect held. A relaxation stops, often at its first step in the second functional, once it is predicted to gain under 4 meV more in the first or 8 meV in the second, and that gain is counted. One that runs out of steps may have up to 50 meV left. The size correction (after Kumagai and Oba) uses a static permittivity of 8.4 to 10.4 by axis.", "Only its likeliest places were calculated, so a lower one may have been missed. Only the nearest neighbours are listed, so longer bonds may be left out.", "A shallow level's depth isn't the hybrid's own, since the model takes its mass and permittivity from the study in r²SCAN.", "The remaining notes are on the crystal's structure and ground state.", "The gap in r²SCAN is typically 20 to 30% too narrow, by our tests."], "caution": "Some of these results are doubtful; see the notes after them.", "structure": {"cell": {"a": 6.831, "b": 5.943, "c": 5.486}, "sites": [["Mg", "4b", 0.2492, 0.167, 0], ["In", "2a", 0, 0.3351, 0.4989], ["Sb", "2a", 0, 0.6701, 0.9952], ["N", "2a", 0, 0.349, 0.1022], ["N", "2a", 0, 0.6779, 0.632], ["N", "4b", 0.2355, 0.8337, 0.1177]], "relaxed_in": "r²SCAN", "starting_structure": "a calculated one from the Alexandria database"}, "values": {"host_band_gap_eV": 2.24, "stable_charges": [1, 0], "transition_levels": [{"charges": "+1/0", "above_valence_band_eV": 2.21, "below_conduction_band_eV": 0.03, "kind": "shallow donor"}]}, "ground_state": {"method": "r²SCAN", "program": "our DFT code", "energy_above_hull_meV_per_atom": 7, "magnetic_order": "none"}, "notes_on_the_results": {"notes": ["VASP then ran HSE06 on two of the defect's structures and on the perfect cell, with the atoms held. Those are the states that were stable in r²SCAN or might become so, and the hybrid hasn't tested any other charge. The valence-band top is the perfect cell's highest level, moved by r²SCAN's step from its k-point to the true top, and the gap of 2.2 eV is HSE06's by our DFT code. These values leave out spin–orbit coupling, which hardly changes the ground state's gap.", "As the Fermi level rises through the gap, the defect's charge goes from +1 to 0. (+1/0) is shallow: no deeper state of its electron was found, and a hydrogen-like model with a calculated band mass of 0.18 free-electron masses binds it by roughly 0.028 eV. No negative state was found to be stable in the gap.", "Counting from the valence-band top, the study from r²SCAN's energies, in the same gap, has (+1/0) shallow, about 0.028 eV from the conduction-band bottom by a hydrogen-like model.", "At a charge of +1, it has 1 N at 1.04 Å.", "In HSE06 some of the charge is in a band at a charge of 0, so that state is left out.", "These further numbers aren't settled. A state at a charge of 0 isn't counted, since some of the charge is in a band. If it is counted, then by HSE06's own states, at +1 and 0, (+1/0) lies 0.61 eV inside the conduction band. The energy of so spread an electron depends on the cell. At its one k-point, the perfect crystal's lowest empty level lies 0.96 eV above the conduction-band bottom, and the electron gains up to 0.15 eV by exchange with itself."]}, "run_times": {"this_property": ["Our DFT code, r²SCAN single point (16 atoms, 48 k-points): 11 s on 4 vCPUs (AMD EPYC).", "Our DFT code, HSE06 single point (16 atoms, 54 k-points): 61 s on 16 vCPUs (AMD EPYC).", "Our DFT code, r²SCAN single point with band energies (16 atoms, 108 k-points, bands at 4 k-points): 18 s on 4 vCPUs (AMD EPYC).", "Our DFT code, r²SCAN DFPT Γ-point phonons, permittivity and Born charges with their ground state (16 atoms, 72 k-points, 336-point k-mesh for the density and further k-points of its own for the field's response): 2.9 min on 16 vCPUs (AMD EPYC).", "pydefect, finite-size charge corrections, 12 runs: 2 to 3 s each on 4 vCPUs (AMD EPYC), summing to 27 s.", "Its runs, timed or not, include those on the perfect crystal, and the semilocal search for the defect's structures."]}}